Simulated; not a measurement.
{"series": "Responses to fields and strains: Fluorite oxides with 2 Si on cation sites, in a cell of 32 formula units, as a (001) film at +3% strain", "what_changes": "the host", "about": "These values are gathered from the members' own records, and the series may have further members that aren't given here. A pair of members is compared in the methods that have both. The methods disagree on it if two put it in opposite orders, each by more than any stated margin, and it's otherwise too close to tell if one is within that margin. Signs are counted likewise. A percentage is null where the mean size is within the margin. Agreement between methods doesn't show that they're right.", "quantities": [{"quantity": "the monoclinic phase's static permittivity normal to the film, with its long axis (when stress-free) in the film's plane and its twofold axis in the film's plane", "methods_and_checks": ["DFT, for one domain at 0 K, from structures that the learned potential PET-MAD proposed. Each functional has its own relaxations. Against measurements, the static permittivity of stress-free cells in r²SCAN+rVV10 had errors of −31 to +145% (8 values) in HfO2 and its alloys and −11 to +27% (6 values) in ZrO2 and its alloys."], "members": [{"member": "Hf0.5Zr0.5O2", "r²SCAN+rVV10": 19.8, "r²SCAN": 20.3, "PBEsol": 20.7, "LDA": 19.7}, {"member": "HfO2", "r²SCAN+rVV10": 19.0, "r²SCAN": 19.5, "PBEsol": 19.9, "LDA": 19.0}, {"member": "ZrO2", "r²SCAN+rVV10": 20.8, "r²SCAN": 21.2, "PBEsol": 21.7, "LDA": 20.5}], "agreement": {"margin": 0.2, "all methods": {"on_each_member's_sign": {"agree": 3, "disagree": 0}, "on_each_pair's_order": {"agree": 3, "disagree": 0}}, "r²SCAN against r²SCAN+rVV10": {"on_each_member's_sign": {"agree": 3, "disagree": 0}, "on_each_pair's_order": {"agree": 3, "disagree": 0}, "mean_difference": 0.467, "mean_absolute_difference_as_percent_of_the_mean_size": 2.3, "mean_absolute_difference_in_changes_between_members_as_percent_of_their_mean_size": 5.6}, "PBEsol against r²SCAN+rVV10": {"on_each_member's_sign": {"agree": 3, "disagree": 0}, "on_each_pair's_order": {"agree": 3, "disagree": 0}, "mean_difference": 0.9, "mean_absolute_difference_as_percent_of_the_mean_size": 4.5, "mean_absolute_difference_in_changes_between_members_as_percent_of_their_mean_size": 0.0}, "LDA against r²SCAN+rVV10": {"on_each_member's_sign": {"agree": 3, "disagree": 0}, "on_each_pair's_order": {"agree": 3, "disagree": 0}, "mean_difference": -0.133, "mean_absolute_difference_as_percent_of_the_mean_size": 0.7, "mean_absolute_difference_in_changes_between_members_as_percent_of_their_mean_size": 16.7}}}]}